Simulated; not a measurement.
{"formula": "WRh6Pt", "space_group": "C2/m", "property": "band gap", "method": {"name": "HSE06, without phonons or spin–orbit coupling", "program": "dft", "known_error": "In our tests HSE06 closed several narrow gaps, of up to 0.3 eV, and an optical one of 0.75 eV. A zero can also be false where the real crystal has a lower symmetry."}, "structure": {"cell": {"a": 8.584, "b": 3.835, "c": 7.677, "beta": 116.58}, "sites": [["W", "2a", 0, 0, 0], ["Rh", "4i", 0.247, 0, 0.3694], ["Rh", "4i", 0.2519, 0, 0.8783], ["Rh", "4i", 0.4988, 0, 0.7582], ["Pt", "2c", 0, 0, 0.5]], "relaxed_in": "r²SCAN", "starting_structure": "a calculated one from the Alexandria database"}, "values": {"band_gap_eV": 0.0, "band_gap_with_spin_orbit_eV": null}, "ground_state": {"method": "r²SCAN", "program": "dft", "energy_above_hull_meV_per_atom": 42, "band_gap_eV": 0.0, "band_gap_with_spin_orbit_eV": 0.0, "magnetic_order": "none"}, "notes_on_the_results": {"notes": ["HSE06 with spin–orbit coupling wasn't run, since so plain a metal would have no gap with it either."]}, "run_times": {"this_property": ["HSE06 single point with band energies (8 atoms, 189 k-points, bands at 16 k-points): 29 s on 16 vCPUs (AMD EPYC)."]}}